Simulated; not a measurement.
{"formula": "NaAgSnCl6", "space_group": "P-31c", "property": "Bader charges", "method": {"name": "r²SCAN+rVV10, with Bader's analysis of the density", "program": "our DFT code", "known_error": "In our tests on over 100 crystals, our DFT code's and VASP's mean charges of an element differed by 0.01 e in the median, and by about 0.3 e at most, in perchlorates, where our DFT code's match a calculation with all the electrons."}, "notes": ["A Bader charge is not an oxidation state: in a salt it's usually smaller, and in an alloy it also counts how the atoms share the space.", "Our own script averages the atoms' charges, and gives any maximum of the density on a bond between two like atoms of a non-metal or metalloid to those atoms.", "The values leave out spin–orbit coupling.", "The remaining notes are on the crystal's structure and ground state.", "r²SCAN+rVV10 puts Cu's and Ag's filled d levels too high, so such a compound's gap is typically 1 to 2 eV too narrow, and can close."], "structure": {"cell": {"a": 6.631, "c": 11.56}, "sites": [["Na", "2c", "1/3", "2/3", 0.25], ["Ag", "2b", 0, 0, 0], ["Sn", "2d", "2/3", "1/3", 0.25], ["Cl", "12i", 0.0318, 0.3626, 0.6271]], "relaxed_in": "r²SCAN+rVV10", "starting_structure": "a calculated one from the Alexandria database"}, "values": {"mean_charges_e": {"Na": 0.88, "Ag": 0.69, "Sn": 2.12, "Cl": -0.61}, "mean_basin_volumes_Å3": {"Na": 8.8, "Ag": 19.6, "Sn": 12.7, "Cl": 29.8}}, "ground_state": {"method": "r²SCAN+rVV10", "program": "our DFT code", "energy_above_hull_meV_per_atom": 15, "magnetic_order": "none"}, "run_times": {"this_property": ["Our DFT code, r²SCAN+rVV10 single point with Bader charges (18 atoms, 144 k-points): 18 s on 16 vCPUs (Intel Xeon)."]}}